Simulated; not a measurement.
{"formula": "Ca2Ni4AlSn3", "space_group": "P-4m2", "property": "optical response and colour of a metal", "method": {"name": "r²SCAN", "program": "dft", "known_error": "In our tests on 21 metals, its reflectance near 633 nm missed the measured one by 4 percentage points in the median, but by 19 to 28 in copper, TiN and AuAl₂, and in an earlier test by 38 in VN."}, "notes": ["The spectrum is that of independent particles, without local fields or spin–orbit coupling. The free electrons' damping isn't calculated, but taken as 0.1 eV. The transitions between bands are smeared by 0.1 eV, and their lifetimes, which would smooth peaks and dips, are left out.", "A reflectance is a flat surface's at normal incidence, and the colour is that of its mirror reflection in daylight. They and ε are means over polarisations. The film is free-standing and has that mean ε, and the sunlight is AM1.5G. The sphere is far smaller than the wavelength, and a value for a range is a mean over photon energy.", "The lowest plasmon is taken as the first energy at which ε₁ rises through zero with an ε₂ under 2, or under 5 if that zero is sharp. The strongest peak of energy loss can lie far higher. Over 8 eV ε₁ often grazes zero, so the plasmon can be many eV wide, and another zero could have counted. Its energy hasn't been tested against measurement."], "values": {"unscreened_plasma_energy_of_free_electrons_eV": 4.67, "least_unscreened_plasma_energy_over_polarisations_eV": 3.95, "polarisation_of_plasmon_and_onset": "across c", "lowest_plasmon_eV": 14.11, "interband_onset_eV": null, "reflectance_percent": {"450 nm": 44, "550 nm": 55, "633 nm": 56, "650 nm": 57}, "permittivity_at_633_nm": {"ε1": -4.4, "ε2": 12}, "interband_ε2": {"0.5 eV": 87, "0.75 eV": 39, "1 eV": 24, "1.25 eV": 16, "1.5 eV": 13, "2 eV": 12, "3 eV": 7.5, "5 eV": 6.2}, "plasmonic_quality_−ε1/ε2_at_633_nm": 0.36, "colour_CIELAB": {"L*": 79, "a*": -1, "b*": 10, "C*": 10}, "sunlight_absorbed_by_an_opaque_piece_percent": 36, "daylight_through_a_10_nm_film_percent": 37, "width_of_hyperbolic_range_eV": 0.0, "absorption_of_a_small_sphere_in_water_um2_per_um3": {"400 to 700 nm": 28, "700 to 1350 nm": 6.5}, "mean_interband_ε2_from_800_to_2500_nm": 30}, "structure": {"cell": {"a": 4.276, "c": 10.339}, "sites": [["Ca", "2g", 0, 0.5, 0.2481], ["Ni", "1a", 0, 0, 0], ["Ni", "1b", 0.5, 0.5, 0], ["Ni", "2g", 0, 0.5, 0.6272], ["Al", "1c", 0.5, 0.5, 0.5], ["Sn", "1d", 0, 0, 0.5], ["Sn", "2g", 0, 0.5, 0.871]], "relaxed_in": "r²SCAN", "starting_structure": "a guess, made by putting other elements into a known structure and scaling its cell"}, "ground_state": {"method": "r²SCAN", "program": "dft", "energy_above_hull_meV_per_atom": 108, "magnetic_order": "none"}, "notes_on_the_results": {"notes": ["The free electrons' plasma energy is 4.67 eV (5.0 across c and 3.9 along c). The plasmon is given for light polarised across c, where the crystal conducts best. That polarisation's ε₁ first rises through zero at 3.54 eV, but with an ε₂ of 6.0 that is too damped to count as a plasmon. The lowest zero that is sharp, or has little loss, is the plasmon at 14.11 eV.", "For light polarised across c, the ε₂ of the transitions between bands is already over 1 at 0.3 eV, the lowest energy that is looked at, so no onset is given. A clear window, in which it stays under 1 just above the plasmon, is looked for only where the plasmon lies under 5 eV.", "At 633 nm, by axis, ε is −2.1 + 14i across c and −8.9 + 8.9i along c. Depending on the polarisation, it reflects 51% across c and 67% along c, a contrast of 16 points.", "The absorption of a small sphere of it in water has no strong, clear peak between 0.5 and 5 eV, but rises to 73 μm² per μm³ by 5 eV. The sphere's plasmon needs ε₁ near −3.5 and a small ε₂.", "From 3.77 eV to 4.50 eV, ε₁ is negative for one polarisation and positive for another, and that is the widest of several such stretches. But to count as hyperbolic it has to be larger in size than ε₂ in both, and no such range is 0.05 eV wide. Within that stretch it comes nearest at 3.97 eV, where ε is 0.64 + 7.5i across c and −0.69 + 8.2i along c."]}, "run_times": {"this_property": ["r²SCAN single point with independent-particle optics (10 atoms, 294 k-points, 147-point k-mesh for the optics, 159 bands, k·p interpolation between the k-points): 1.7 min on 4 vCPUs (AMD EPYC)."]}}